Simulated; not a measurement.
{"series": "Core levels after adsorption of CHF3 on monoclinic ZrO₂(-111)", "what_changes": "how the surface is ended", "about": "These values are gathered from the members' own records, and the series may have further members that aren't given here. A pair of members is compared in the methods that have both. The methods disagree on it if two put it in opposite orders, each by more than any stated margin, and it's otherwise too close to tell if one is within that margin. Signs are counted likewise. A percentage is null where the mean size is within the margin. Agreement between methods doesn't show that they're right.", "quantities": [{"quantity": "F 1s binding energy from the clean face's vacuum level, in eV", "methods_and_checks": ["Plane-wave PAW DFT in VASP 6.6.1, as the difference of total energies with and without a core hole, corrected on a surface for the hole's periodic images. Each functional takes the same structure, which r²SCAN+rVV10 in our DFT code relaxed, mostly from a learned potential's proposal. Each element's binding energies are tied to one measured line, so the functionals' agreement on their size shows little, and it's their changes between members that test them. The runs have a frozen core, and on our test molecules r²SCAN's 2p shifts of Al, Si, P and S were on average 6 to 7% larger than all-electron PySCF's, by up to 0.6 eV, and some metals' were off by as large a share or more. A small shift whose initial- and final-state parts nearly cancel can be off by a larger one. A member with unlike atoms of an element gives the sort that its note names. Unless the quantity names an element, that atom can be of another element from one member to the next, as the one that binds comes first. Outside metals each face has its own zero, its vacuum level, so a change of binding energy between faces includes that of their potentials, and spectra wouldn't show it as it stands. Members can differ in their site and coverage, and their own records have the known errors."], "members": [{"member": "bare monoclinic ZrO₂(-111)", "note": "1s of F in CHF3, bonded to C, and to Zr of the surface; its sort is unchecked against measurements", "r²SCAN": 693.74, "HSE06": 693.75, "PBEsol": 693.64}, {"member": "hydroxylated monoclinic ZrO₂(-111), with 4.5 bridging OH per nm²", "note": "1s of F in CHF3, bonded to C, and to Zr of the surface; its sort is unchecked against measurements", "r²SCAN": 693.29, "HSE06": 693.3, "PBEsol": 693.18}], "agreement": {"margin": 0.1, "all methods": {"on_each_member's_sign": {"agree": 2, "disagree": 0}, "on_each_pair's_order": {"agree": 1, "disagree": 0}}, "HSE06 against r²SCAN": {"on_each_member's_sign": {"agree": 2, "disagree": 0}, "on_each_pair's_order": {"agree": 1, "disagree": 0}, "mean_difference": 0.01, "mean_absolute_difference_as_percent_of_the_mean_size": 0.0, "mean_absolute_difference_in_changes_between_members_as_percent_of_their_mean_size": 0.0}, "PBEsol against r²SCAN": {"on_each_member's_sign": {"agree": 2, "disagree": 0}, "on_each_pair's_order": {"agree": 1, "disagree": 0}, "mean_difference": -0.105, "mean_absolute_difference_as_percent_of_the_mean_size": 0.0, "mean_absolute_difference_in_changes_between_members_as_percent_of_their_mean_size": 2.2}}}, {"quantity": "shift from free CHF3's F bonded to C, in eV", "methods_and_checks": ["Plane-wave PAW DFT in VASP 6.6.1, as the difference of total energies with and without a core hole, corrected on a surface for the hole's periodic images. Each functional takes the same structure, which r²SCAN+rVV10 in our DFT code relaxed, mostly from a learned potential's proposal. Each element's binding energies are tied to one measured line, so the functionals' agreement on their size shows little, and it's their changes between members that test them. The runs have a frozen core, and on our test molecules r²SCAN's 2p shifts of Al, Si, P and S were on average 6 to 7% larger than all-electron PySCF's, by up to 0.6 eV, and some metals' were off by as large a share or more. A small shift whose initial- and final-state parts nearly cancel can be off by a larger one. A member with unlike atoms of an element gives the sort that its note names. Unless the quantity names an element, that atom can be of another element from one member to the next, as the one that binds comes first. Outside metals each face has its own zero, its vacuum level, so a change of binding energy between faces includes that of their potentials, and spectra wouldn't show it as it stands. Members can differ in their site and coverage, and their own records have the known errors."], "members": [{"member": "bare monoclinic ZrO₂(-111)", "note": "1s of F in CHF3, bonded to C, and to Zr of the surface; counted from free CHF3's F bonded to C; its sort is unchecked against measurements", "r²SCAN": -0.81, "HSE06": -0.81, "PBEsol": -0.91}, {"member": "hydroxylated monoclinic ZrO₂(-111), with 4.5 bridging OH per nm²", "note": "1s of F in CHF3, bonded to C, and to Zr of the surface; counted from free CHF3's F bonded to C; its sort is unchecked against measurements", "r²SCAN": -1.27, "HSE06": -1.27, "PBEsol": -1.37}], "agreement": {"margin": 0.1, "all methods": {"on_each_member's_sign": {"agree": 2, "disagree": 0}, "on_each_pair's_order": {"agree": 1, "disagree": 0}}, "HSE06 against r²SCAN": {"on_each_member's_sign": {"agree": 2, "disagree": 0}, "on_each_pair's_order": {"agree": 1, "disagree": 0}, "mean_difference": 0.0, "mean_absolute_difference_as_percent_of_the_mean_size": 0.0, "mean_absolute_difference_in_changes_between_members_as_percent_of_their_mean_size": 0.0}, "PBEsol against r²SCAN": {"on_each_member's_sign": {"agree": 2, "disagree": 0}, "on_each_pair's_order": {"agree": 1, "disagree": 0}, "mean_difference": -0.1, "mean_absolute_difference_as_percent_of_the_mean_size": 9.6, "mean_absolute_difference_in_changes_between_members_as_percent_of_their_mean_size": 0.0}}}, {"quantity": "C 1s binding energy from the clean face's vacuum level, in eV", "methods_and_checks": ["Plane-wave PAW DFT in VASP 6.6.1, as the difference of total energies with and without a core hole, corrected on a surface for the hole's periodic images. Each functional takes the same structure, which r²SCAN+rVV10 in our DFT code relaxed, mostly from a learned potential's proposal. Each element's binding energies are tied to one measured line, so the functionals' agreement on their size shows little, and it's their changes between members that test them. The runs have a frozen core, and on our test molecules r²SCAN's 2p shifts of Al, Si, P and S were on average 6 to 7% larger than all-electron PySCF's, by up to 0.6 eV, and some metals' were off by as large a share or more. A small shift whose initial- and final-state parts nearly cancel can be off by a larger one. A member with unlike atoms of an element gives the sort that its note names. Unless the quantity names an element, that atom can be of another element from one member to the next, as the one that binds comes first. Outside metals each face has its own zero, its vacuum level, so a change of binding energy between faces includes that of their potentials, and spectra wouldn't show it as it stands. Members can differ in their site and coverage, and their own records have the known errors."], "members": [{"member": "bare monoclinic ZrO₂(-111)", "note": "1s of C in CHF3, bonded to H and 3 F; its own record has a doubt; its sort is unchecked against measurements. Its energy was slow to settle, probably as electrons drifted into a level that the hole pulls down, so every functional's value may include some or all of that transfer.", "HSE06": 298.09, "PBEsol": 297.56}, {"member": "hydroxylated monoclinic ZrO₂(-111), with 4.5 bridging OH per nm²", "note": "1s of C in CHF3, bonded to H and 3 F; its own record has a doubt; its sort is unchecked against measurements. Its energy was slow to settle, probably as electrons drifted into a level that the hole pulls down, so every functional's value may include some or all of that transfer.", "r²SCAN": 297.59, "HSE06": 297.82, "PBEsol": 297.27}]}, {"quantity": "shift from free CHF3's C bonded to H and 3 F, in eV", "methods_and_checks": ["Plane-wave PAW DFT in VASP 6.6.1, as the difference of total energies with and without a core hole, corrected on a surface for the hole's periodic images. Each functional takes the same structure, which r²SCAN+rVV10 in our DFT code relaxed, mostly from a learned potential's proposal. Each element's binding energies are tied to one measured line, so the functionals' agreement on their size shows little, and it's their changes between members that test them. The runs have a frozen core, and on our test molecules r²SCAN's 2p shifts of Al, Si, P and S were on average 6 to 7% larger than all-electron PySCF's, by up to 0.6 eV, and some metals' were off by as large a share or more. A small shift whose initial- and final-state parts nearly cancel can be off by a larger one. A member with unlike atoms of an element gives the sort that its note names. Unless the quantity names an element, that atom can be of another element from one member to the next, as the one that binds comes first. Outside metals each face has its own zero, its vacuum level, so a change of binding energy between faces includes that of their potentials, and spectra wouldn't show it as it stands. Members can differ in their site and coverage, and their own records have the known errors."], "members": [{"member": "bare monoclinic ZrO₂(-111)", "note": "1s of C in CHF3, bonded to H and 3 F; counted from free CHF3's C bonded to H and 3 F; its own record has a doubt; its sort is unchecked against measurements. Its energy was slow to settle, probably as electrons drifted into a level that the hole pulls down, so every functional's value may include some or all of that transfer.", "HSE06": -1.16, "PBEsol": -1.3}, {"member": "hydroxylated monoclinic ZrO₂(-111), with 4.5 bridging OH per nm²", "note": "1s of C in CHF3, bonded to H and 3 F; counted from free CHF3's C bonded to H and 3 F; its own record has a doubt; its sort is unchecked against measurements. Its energy was slow to settle, probably as electrons drifted into a level that the hole pulls down, so every functional's value may include some or all of that transfer.", "r²SCAN": -1.49, "HSE06": -1.43, "PBEsol": -1.59}]}, {"quantity": "shift from the substrate's own line, of a surface atom that the species has changed, in eV", "methods_and_checks": ["Plane-wave PAW DFT in VASP 6.6.1, as the difference of total energies with and without a core hole, corrected on a surface for the hole's periodic images. Each functional takes the same structure, which r²SCAN+rVV10 in our DFT code relaxed, mostly from a learned potential's proposal. Each element's binding energies are tied to one measured line, so the functionals' agreement on their size shows little, and it's their changes between members that test them. The runs have a frozen core, and on our test molecules r²SCAN's 2p shifts of Al, Si, P and S were on average 6 to 7% larger than all-electron PySCF's, by up to 0.6 eV, and some metals' were off by as large a share or more. A small shift whose initial- and final-state parts nearly cancel can be off by a larger one. A member with unlike atoms of an element gives the sort that its note names. Unless the quantity names an element, that atom can be of another element from one member to the next, as the one that binds comes first. Outside metals each face has its own zero, its vacuum level, so a change of binding energy between faces includes that of their potentials, and spectra wouldn't show it as it stands. Members can differ in their site and coverage, and their own records have the known errors."], "members": [{"member": "bare monoclinic ZrO₂(-111)", "note": "3d5/2 of surface Zr bonded to 6 O, and to F of the species; its sort is unchecked against measurements", "r²SCAN": 0.21, "HSE06": 0.23, "PBEsol": 0.2}, {"member": "hydroxylated monoclinic ZrO₂(-111), with 4.5 bridging OH per nm²", "note": "3d5/2 of surface Zr bonded to 6 O, and to F of the species; its sort is unchecked against measurements", "r²SCAN": -0.18, "HSE06": -0.18, "PBEsol": -0.15}], "agreement": {"margin": 0.1, "all methods": {"on_each_member's_sign": {"agree": 2, "disagree": 0}, "on_each_pair's_order": {"agree": 1, "disagree": 0}}, "HSE06 against r²SCAN": {"on_each_member's_sign": {"agree": 2, "disagree": 0}, "on_each_pair's_order": {"agree": 1, "disagree": 0}, "mean_difference": 0.01, "mean_absolute_difference_as_percent_of_the_mean_size": 5.1, "mean_absolute_difference_in_changes_between_members_as_percent_of_their_mean_size": 5.1}, "PBEsol against r²SCAN": {"on_each_member's_sign": {"agree": 2, "disagree": 0}, "on_each_pair's_order": {"agree": 1, "disagree": 0}, "mean_difference": 0.01, "mean_absolute_difference_as_percent_of_the_mean_size": 10.3, "mean_absolute_difference_in_changes_between_members_as_percent_of_their_mean_size": 10.3}}}]}